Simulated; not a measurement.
{"material": "amorphous P₀.₅Si₀.₅O₁.₃₇N₀.₅₉ on GaN", "family": "amorphous insulators on GaN and silicon carbide", "design": {"channel": "GaN", "host": "P", "guest": "Si", "share": 0.5, "nitrogen": 0.3}, "what": "one periodic stack of amorphous P₀.₅Si₀.₅O₁.₃₇N₀.₅₉ and GaN(0001), with two interfaces", "formula": "Ga120H18N147O63P21Si21", "method": "Quenched from the melt with the learned potential PET-MAD, and partly relaxed in r²SCAN with the channel's inner planes held. The barriers use this stack's line-up, HSE06 edges for the channel, and dielectric-dependent PBE0 edges for the vibrating glass. The channel is two mirrored halves, whose backs are capped with hydrogen and face each other across a gap.", "check_against_measurements": {"summary": "Barriers for holes were compared with 18 photoemission values from three groups, mostly of simple oxides on GaN. A change of insulator within one group's values was 0.63 eV off, against 1.03 eV for predicting no change, but among the metal oxides alone it was hardly better than predicting no change. Barriers for electrons failed the same check (1.6 eV off, no better than no change), and oxynitrides, the interface's own dipole and the other properties are unchecked.", "properties": {"barrier for holes": {"bar": "missed, with an error in a change of 0.63 eV, where 0.5 was allowed and predicting no change gives 1.03", "least_change_taken_as_resolved": "0.65 eV"}}, "failed": {"barrier for electrons": "an error in a change of 1.63 eV, against a bar of 0.50 and 1.60 for predicting no change"}}, "known_limit": "Against 12 measured cases on GaN and SiC, ten of this method's conduction edges were within about 0.8 eV, as often high as low. MgO's was about 3 eV too low, and that of an oxide of Al and Ti 1.5 eV too high. So a change in the barrier for electrons between insulators was no better than predicting none.", "caveats": ["By our own rule, a cell is partly crystallised if its cations' strongest Bragg peak is over half a perfect crystal's. Glassy ones have 0.15 to 0.4 of it, and some lie between.", "The hybrid's gaps of these glasses can miss those of real films by about 2 eV either way. Silica's is 9.9 eV against a measured 8.9 (Afanas'ev and Stesmans, 2000), and MgO's barriers on GaN are 2.3 eV for holes and 0.1 for electrons, against a measured 1.2 and 2.8 (Supardan and colleagues, 2019)."], "against_photoemission": "This very pair wasn't compared. In the check's SiO₂ on GaN, the barrier for holes is within 0.1 eV of the median of 2 series of measurements (whose values span 1.2 eV). Nitrogen moves the valence edge, and this design may miss by another amount.", "quench_ps": 13.8, "partly_crystallised": false, "strongest_bragg_peak_of_the_cations": 0.228, "barriers_ev": {"electrons": null, "holes": null}, "r2scan_gap_at_one_k_point_ev": 0.133, "largest_force_left_ev_angstrom": 0.062, "structure_from_learned_potential": {"lattice_angstrom": [[9.567, 5.524, 0.0], [-9.567, 5.524, 0.0], [0.0, 0.0, 47.112]], "sites_fractional": [["Ga", 0.0022, 0.5058, 0.5967], ["Ga", 0.1784, 0.846, 0.5975], ["Ga", 0.0044, 0.0076, 0.595], ["Ga", 0.1673, 0.3374, 0.5937], ["Ga", 0.3313, 0.6678, 0.5941], ["Ga", 0.3338, 0.1726, 0.5922], ["Ga", 0.5016, 0.5068, 0.5961], ["Ga", 0.6683, 0.8379, 0.594], ["Ga", 0.5035, 0.0014, 0.5974], ["Ga", 0.6641, 0.3318, 0.5982], ["Ga", 0.8262, 0.6623, 0.5988], ["Ga", 0.8356, 0.1678, 0.5953], ["N", 0.1655, 0.6736, 0.5825], ["N", 0.3421, 0.0083, 0.5813], ["N", 0.1664, 0.1701, 0.5793], ["N", 0.3349, 0.5026, 0.5803], ["N", 0.4992, 0.835, 0.5818], ["N", 0.505, 0.3405, 0.5825], ["N", 0.6691, 0.6722, 0.5819], ["N", 0.8372, 0.0036, 0.5812], ["N", 0.667, 0.1673, 0.5822], ["N", 0.831, 0.5002, 0.5831], ["N", 0.0006, 0.8337, 0.5857], ["N", 0.9997, 0.337, 0.5819], ["Ga", 0.1658, 0.6673, 0.5409], ["Ga", 0.3349, 0.0005, 0.5403], ["Ga", 0.1663, 0.1671, 0.5392], ["Ga", 0.3339, 0.5001, 0.5399], ["Ga", 0.4998, 0.8339, 0.5404], ["Ga", 0.5021, 0.3351, 0.5408], ["Ga", 0.6673, 0.6672, 0.5407], ["Ga", 0.8343, 0.0011, 0.5401], ["Ga", 0.6661, 0.1668, 0.541], ["Ga", 0.8326, 0.4998, 0.5416], ["Ga", 0.9998, 0.8325, 0.542], ["Ga", 0.9997, 0.3338, 0.5406], ["N", 0.0, 0.5, 0.5268], ["N", 0.1667, 0.8333, 0.5268], ["N", 0.0, 0.0, 0.5268], ["N", 0.1667, 0.3333, 0.5268], ["N", 0.3333, 0.6667, 0.5268], ["N", 0.3333, 0.1667, 0.5268], ["N", 0.5, 0.5, 0.5268], ["N", 0.6667, 0.8333, 0.5268], ["N", 0.5, 0.0, 0.5268], ["N", 0.6667, 0.3333, 0.5268], ["N", 0.8333, 0.6667, 0.5268], ["N", 0.8333, 0.1667, 0.5268], ["Ga", 0.0, 0.5, 0.4853], ["Ga", 0.1667, 0.8333, 0.4853], ["Ga", 0.0, 0.0, 0.4853], ["Ga", 0.1667, 0.3333, 0.4853], ["Ga", 0.3333, 0.6667, 0.4853], ["Ga", 0.3333, 0.1667, 0.4853], ["Ga", 0.5, 0.5, 0.4853], ["Ga", 0.6667, 0.8333, 0.4853], ["Ga", 0.5, 0.0, 0.4853], ["Ga", 0.6667, 0.3333, 0.4853], ["Ga", 0.8333, 0.6667, 0.4853], ["Ga", 0.8333, 0.1667, 0.4853], ["N", 0.1667, 0.6667, 0.4717], ["N", 0.3333, 1.0, 0.4717], ["N", 0.1667, 0.1667, 0.4717], ["N", 0.3333, 0.5, 0.4717], ["N", 0.5, 0.8333, 0.4717], ["N", 0.5, 0.3333, 0.4717], ["N", 0.6667, 0.6667, 0.4717], ["N", 0.8333, 1.0, 0.4717], ["N", 0.6667, 0.1667, 0.4717], ["N", 0.8333, 0.5, 0.4717], ["N", 0.0, 0.8333, 0.4717], ["N", 1.0, 0.3333, 0.4717], ["Ga", 0.1667, 0.6667, 0.4302], ["Ga", 0.3333, 1.0, 0.4302], ["Ga", 0.1667, 0.1667, 0.4302], ["Ga", 0.3333, 0.5, 0.4302], ["Ga", 0.5, 0.8333, 0.4302], ["Ga", 0.5, 0.3333, 0.4302], ["Ga", 0.6667, 0.6667, 0.4302], ["Ga", 0.8333, 1.0, 0.4302], ["Ga", 0.6667, 0.1667, 0.4302], ["Ga", 0.8333, 0.5, 0.4302], ["Ga", 0.0, 0.8333, 0.4302], ["Ga", 1.0, 0.3333, 0.4302], ["N", 0.0, 0.5, 0.4166], ["N", 0.1667, 0.8333, 0.4166], ["N", 0.0, 0.0, 0.4166], ["N", 0.1667, 0.3333, 0.4166], ["N", 0.3333, 0.6667, 0.4166], ["N", 0.3333, 0.1667, 0.4166], ["N", 0.5, 0.5, 0.4166], ["N", 0.6667, 0.8333, 0.4166], ["N", 0.5, 0.0, 0.4166], ["N", 0.6667, 0.3333, 0.4166], ["N", 0.8333, 0.6667, 0.4166], ["N", 0.8333, 0.1667, 0.4166], ["Ga", 0.0, 0.5, 0.375], ["Ga", 0.1667, 0.8333, 0.375], ["Ga", 0.0, 0.0, 0.375], ["Ga", 0.1667, 0.3333, 0.375], ["Ga", 0.3333, 0.6667, 0.375], ["Ga", 0.3333, 0.1667, 0.375], ["Ga", 0.5, 0.5, 0.375], ["Ga", 0.6667, 0.8333, 0.375], ["Ga", 0.5, 0.0, 0.375], ["Ga", 0.6667, 0.3333, 0.375], ["Ga", 0.8333, 0.6667, 0.375], ["Ga", 0.8333, 0.1667, 0.375], ["N", 0.1667, 0.6667, 0.3615], ["N", 0.3333, 1.0, 0.3615], ["N", 0.1667, 0.1667, 0.3615], ["N", 0.3333, 0.5, 0.3615], ["N", 0.5, 0.8333, 0.3615], ["N", 0.5, 0.3333, 0.3615], ["N", 0.6667, 0.6667, 0.3615], ["N", 0.8333, 1.0, 0.3615], ["N", 0.6667, 0.1667, 0.3615], ["N", 0.8333, 0.5, 0.3615], ["N", 0.0, 0.8333, 0.3615], ["N", 1.0, 0.3333, 0.3615], ["H", 0.3333, 1.0, 0.3398], ["H", 0.1667, 0.1667, 0.3398], ["H", 0.3333, 0.5, 0.3398], ["H", 0.5, 0.8333, 0.3398], ["H", 0.6667, 0.6667, 0.3398], ["H", 0.6667, 0.1667, 0.3398], ["H", 0.8333, 0.5, 0.3398], ["H", 0.0, 0.8333, 0.3398], ["H", 1.0, 0.3333, 0.3398], ["Ga", 0.0009, 0.5057, 0.0027], ["Ga", 0.1693, 0.8367, 0.0012], ["Ga", 0.999, 0.0005, 0.0008], ["Ga", 0.1671, 0.3343, 0.0006], ["Ga", 0.3261, 0.6637, 0.0006], ["Ga", 0.3315, 0.1627, 0.9987], ["Ga", 0.4973, 0.4987, 0.0005], ["Ga", 0.6653, 0.8322, 0.0063], ["Ga", 0.5006, 0.0023, 0.0015], ["Ga", 0.6661, 0.3305, 0.0006], ["Ga", 0.8267, 0.6582, 0.9979], ["Ga", 0.8316, 0.1675, 0.0021], ["N", 0.1678, 0.6707, 0.0162], ["N", 0.3353, 0.0016, 0.0146], ["N", 0.1663, 0.1665, 0.0133], ["N", 0.3329, 0.5012, 0.0137], ["N", 0.4969, 0.8311, 0.0128], ["N", 0.4977, 0.3309, 0.0124], ["N", 0.666, 0.666, 0.0138], ["N", 0.8317, 0.9998, 0.0144], ["N", 0.666, 0.166, 0.0158], ["N", 0.8293, 0.4976, 0.014], ["N", 0.9944, 0.8292, 0.0117], ["N", 0.0002, 0.3351, 0.0132], ["Ga", 0.1671, 0.6676, 0.0564], ["Ga", 0.3335, 0.0006, 0.0556], ["Ga", 0.1676, 0.167, 0.055], ["Ga", 0.3334, 0.5003, 0.0553], ["Ga", 0.4981, 0.833, 0.0558], ["Ga", 0.4994, 0.3321, 0.0547], ["Ga", 0.6671, 0.6652, 0.0558], ["Ga", 0.8344, 0.0011, 0.0563], ["Ga", 0.6665, 0.1671, 0.0562], ["Ga", 0.8324, 0.4996, 0.0554], ["Ga", 0.9989, 0.8319, 0.0545], ["Ga", 0.0006, 0.3341, 0.0554], ["N", 0.0, 0.5, 0.0687], ["N", 0.1667, 0.8333, 0.0687], ["N", 0.0, 0.0, 0.0687], ["N", 0.1667, 0.3333, 0.0687], ["N", 0.3333, 0.6667, 0.0687], ["N", 0.3333, 0.1667, 0.0687], ["N", 0.5, 0.5, 0.0687], ["N", 0.6667, 0.8333, 0.0687], ["N", 0.5, 0.0, 0.0687], ["N", 0.6667, 0.3333, 0.0687], ["N", 0.8333, 0.6667, 0.0687], ["N", 0.8333, 0.1667, 0.0687], ["Ga", 0.0, 0.5, 0.1103], ["Ga", 0.1667, 0.8333, 0.1103], ["Ga", 0.0, 0.0, 0.1103], ["Ga", 0.1667, 0.3333, 0.1103], ["Ga", 0.3333, 0.6667, 0.1103], ["Ga", 0.3333, 0.1667, 0.1103], ["Ga", 0.5, 0.5, 0.1103], ["Ga", 0.6667, 0.8333, 0.1103], ["Ga", 0.5, 0.0, 0.1103], ["Ga", 0.6667, 0.3333, 0.1103], ["Ga", 0.8333, 0.6667, 0.1103], ["Ga", 0.8333, 0.1667, 0.1103], ["N", 0.1667, 0.6667, 0.1238], ["N", 0.3333, 1.0, 0.1238], ["N", 0.1667, 0.1667, 0.1238], ["N", 0.3333, 0.5, 0.1238], ["N", 0.5, 0.8333, 0.1238], ["N", 0.5, 0.3333, 0.1238], ["N", 0.6667, 0.6667, 0.1238], ["N", 0.8333, 1.0, 0.1238], ["N", 0.6667, 0.1667, 0.1238], ["N", 0.8333, 0.5, 0.1238], ["N", 0.0, 0.8333, 0.1238], ["N", 1.0, 0.3333, 0.1238], ["Ga", 0.1667, 0.6667, 0.1654], ["Ga", 0.3333, 1.0, 0.1654], ["Ga", 0.1667, 0.1667, 0.1654], ["Ga", 0.3333, 0.5, 0.1654], ["Ga", 0.5, 0.8333, 0.1654], ["Ga", 0.5, 0.3333, 0.1654], ["Ga", 0.6667, 0.6667, 0.1654], ["Ga", 0.8333, 1.0, 0.1654], ["Ga", 0.6667, 0.1667, 0.1654], ["Ga", 0.8333, 0.5, 0.1654], ["Ga", 0.0, 0.8333, 0.1654], ["Ga", 1.0, 0.3333, 0.1654], ["N", 0.0, 0.5, 0.179], ["N", 0.1667, 0.8333, 0.179], ["N", 0.0, 0.0, 0.179], ["N", 0.1667, 0.3333, 0.179], ["N", 0.3333, 0.6667, 0.179], ["N", 0.3333, 0.1667, 0.179], ["N", 0.5, 0.5, 0.179], ["N", 0.6667, 0.8333, 0.179], ["N", 0.5, 0.0, 0.179], ["N", 0.6667, 0.3333, 0.179], ["N", 0.8333, 0.6667, 0.179], ["N", 0.8333, 0.1667, 0.179], ["Ga", 0.0, 0.5, 0.2205], ["Ga", 0.1667, 0.8333, 0.2205], ["Ga", 0.0, 0.0, 0.2205], ["Ga", 0.1667, 0.3333, 0.2205], ["Ga", 0.3333, 0.6667, 0.2205], ["Ga", 0.3333, 0.1667, 0.2205], ["Ga", 0.5, 0.5, 0.2205], ["Ga", 0.6667, 0.8333, 0.2205], ["Ga", 0.5, 0.0, 0.2205], ["Ga", 0.6667, 0.3333, 0.2205], ["Ga", 0.8333, 0.6667, 0.2205], ["Ga", 0.8333, 0.1667, 0.2205], ["N", 0.1667, 0.6667, 0.2341], ["N", 0.3333, 1.0, 0.2341], ["N", 0.1667, 0.1667, 0.2341], ["N", 0.3333, 0.5, 0.2341], ["N", 0.5, 0.8333, 0.2341], ["N", 0.5, 0.3333, 0.2341], ["N", 0.6667, 0.6667, 0.2341], ["N", 0.8333, 1.0, 0.2341], ["N", 0.6667, 0.1667, 0.2341], ["N", 0.8333, 0.5, 0.2341], ["N", 0.0, 0.8333, 0.2341], ["N", 1.0, 0.3333, 0.2341], ["H", 0.3333, 1.0, 0.2557], ["H", 0.1667, 0.1667, 0.2557], ["H", 0.3333, 0.5, 0.2557], ["H", 0.5, 0.8333, 0.2557], ["H", 0.6667, 0.6667, 0.2557], ["H", 0.6667, 0.1667, 0.2557], ["H", 0.8333, 0.5, 0.2557], ["H", 0.0, 0.8333, 0.2557], ["H", 1.0, 0.3333, 0.2557], ["N", 0.1265, 0.7375, 0.8211], ["O", 0.1968, 0.1818, 0.675], ["P", 0.6792, 0.0044, 0.6467], ["O", 0.5404, 0.0271, 0.9626], ["P", 0.1245, 0.8455, 0.8413], ["P", 0.0403, 0.5097, 0.9036], ["O", 0.1364, 0.6631, 0.9204], ["O", 0.3635, 0.4366, 0.7663], ["N", 0.1128, 0.8047, 0.7281], ["O", 0.0109, 0.2102, 0.7894], ["Si", 0.0005, 0.5445, 0.6685], ["Si", 0.4002, 0.0679, 0.8822], ["N", 0.7186, 0.8556, 0.7256], ["P", 0.6728, 0.1607, 0.9522], ["Si", 0.3737, 0.9669, 0.6562], ["O", 0.8965, 0.4777, 0.9005], ["Si", 0.8405, 0.4, 0.7706], ["O", 0.3044, 0.1197, 0.9609], ["O", 0.0383, 0.2687, 0.8472], ["P", 0.6357, 0.5752, 0.9427], ["N", 0.7136, 0.4175, 0.7836], ["Si", 0.6317, 0.5646, 0.6563], ["Si", 0.3302, 0.5054, 0.6436], ["N", 0.2299, 0.0146, 0.8297], ["Si", 0.6631, 0.0597, 0.8923], ["Si", 0.3797, 0.4625, 0.7331], ["N", 0.8421, 0.1776, 0.7181], ["N", 0.8114, 0.1579, 0.637], ["O", 0.7626, 0.5958, 0.9611], ["P", 0.6623, 0.86, 0.7591], ["P", 0.1823, 0.1926, 0.643], ["O", 0.3332, 0.9943, 0.9127], ["O", 0.0924, 0.3511, 0.6998], ["N", 0.0805, 0.1896, 0.9198], ["O", 0.7988, 0.9979, 0.7722], ["O", 0.4182, 0.6737, 0.8891], ["O", 0.3104, 0.3205, 0.7158], ["Si", 0.1401, 0.6249, 0.7981], ["P", 0.2915, 0.5394, 0.8843], ["O", 0.3001, 0.448, 0.8601], ["O", 0.0158, 0.6981, 0.6735], ["O", 0.7662, 0.6156, 0.6361], ["P", 0.566, 0.4047, 0.8869], ["N", 0.9736, 0.47, 0.6358], ["Si", 0.857, 0.8263, 0.8531], ["O", 0.968, 0.0173, 0.9631], ["O", 0.3044, 0.8707, 0.6843], ["O", 0.4188, 0.9894, 0.7959], ["N", 0.8697, 0.3825, 0.6815], ["O", 0.821, 0.3881, 0.7346], ["N", 0.7601, 0.7328, 0.8258], ["N", 0.6021, 0.4646, 0.9176], ["O", 0.9038, 0.9909, 0.8517], ["O", 0.4262, 0.1258, 0.668], ["O", 0.5344, 0.5834, 0.7242], ["Si", 0.8922, 0.1285, 0.8482], ["Si", 0.1536, 0.1634, 0.709], ["P", 0.2139, 0.9501, 0.7408], ["O", 0.7403, 0.7669, 0.8806], ["O", 0.6703, 0.2917, 0.962], ["O", 0.7916, 0.659, 0.725], ["Si", 0.8159, 0.0132, 0.7045], ["O", 0.7932, 0.1017, 0.8197], ["P", 0.7215, 0.8275, 0.9084], ["N", 0.1828, 0.5236, 0.8162], ["O", 0.323, 0.5218, 0.6785], ["N", 0.2776, 0.9823, 0.8557], ["O", 0.8046, 0.1609, 0.9632], ["N", 0.6699, 0.3017, 0.6385], ["O", 0.6448, 0.9121, 0.9046], ["P", 0.5972, 0.3552, 0.8063], ["O", 0.254, 0.32, 0.8154], ["O", 0.0767, 0.1937, 0.7376], ["Si", 0.182, 0.3943, 0.8332], ["O", 0.5833, 0.4203, 0.6757], ["O", 0.1871, 0.3554, 0.9621], ["N", 0.4912, 0.532, 0.6359], ["O", 0.0423, 0.0689, 0.6329], ["N", 0.5233, 0.9799, 0.6397], ["P", 0.011, 0.288, 0.733], ["O", 0.4613, 0.236, 0.8886], ["Si", 0.3261, 0.0652, 0.7974], ["N", 0.1417, 0.5235, 0.8797], ["Si", 0.3969, 0.8832, 0.7691], ["O", 0.2607, 0.7315, 0.7753], ["N", 0.1391, 0.5969, 0.6927], ["O", 0.2161, 0.0686, 0.7229], ["Si", 0.5722, 0.271, 0.6684], ["N", 0.4283, 0.2435, 0.7936], ["O", 0.3652, 0.9701, 0.7432], ["P", 0.2102, 0.5087, 0.6994], ["O", 0.5036, 0.5082, 0.9619], ["N", 0.6394, 0.7215, 0.7754], ["O", 0.2779, 0.4423, 0.9133], ["O", 0.2486, 0.9006, 0.6335], ["O", 0.0209, 0.5774, 0.9665], ["N", 0.1973, 0.8405, 0.961], ["Si", 0.8271, 0.3173, 0.6465], ["N", 0.5487, 0.4898, 0.8082], ["P", 0.8584, 0.1411, 0.7893], ["Si", 0.3831, 0.3714, 0.7948], ["O", 0.9953, 0.5217, 0.7791], ["O", 0.5267, 0.0374, 0.8762], ["O", 0.2804, 0.6597, 0.9622], ["O", 0.6773, 0.1585, 0.9198], ["O", 0.3074, 0.1874, 0.6303], ["O", 0.2849, 0.5428, 0.7283], ["O", 0.8759, 0.9527, 0.9141], ["O", 0.3009, 0.6242, 0.6316], ["O", 0.611, 0.3025, 0.8344], ["P", 0.7878, 0.2914, 0.7087], ["N", 0.9965, 0.8119, 0.86], ["O", 0.7, 0.9876, 0.6792], ["O", 0.8027, 0.1386, 0.8744], ["O", 0.8011, 0.2329, 0.7769], ["N", 0.6625, 0.7265, 0.9339], ["O", 0.6948, 0.8879, 0.6324], ["P", 0.1605, 0.6845, 0.9525], ["O", 0.0961, 0.9651, 0.9261], ["O", 0.1971, 0.9909, 0.7729], ["N", 0.1939, 0.3408, 0.6344], ["O", 0.9709, 0.0413, 0.6987], ["O", 0.6689, 0.6891, 0.6811], ["N", 0.5379, 0.8819, 0.76], ["P", 0.1465, 0.3421, 0.9308], ["Si", 0.2431, 0.9861, 0.9403], ["P", 0.6582, 0.654, 0.8023], ["O", 0.6345, 0.2229, 0.6986], ["P", 0.0116, 0.0398, 0.9317], ["O", 0.0435, 0.402, 0.9281], ["Si", 0.1487, 0.7616, 0.6968], ["P", 0.6877, 0.6918, 0.7143]]}, "structure_after_r2scan": {"lattice_angstrom": [[9.567, 5.524, 0.0], [-9.567, 5.524, 0.0], [0.0, 0.0, 47.112]], "sites_fractional": [["Ga", 0.0022, 0.503, 0.5968], ["Ga", 0.1788, 0.8433, 0.5974], ["Ga", 0.0047, 0.0052, 0.5951], ["Ga", 0.1679, 0.3346, 0.5937], ["Ga", 0.3315, 0.6651, 0.5944], ["Ga", 0.3342, 0.1705, 0.5922], ["Ga", 0.502, 0.5049, 0.596], ["Ga", 0.6687, 0.8357, 0.5938], ["Ga", 0.504, 0.9992, 0.5975], ["Ga", 0.6646, 0.3291, 0.5982], ["Ga", 0.826, 0.6594, 0.5987], ["Ga", 0.836, 0.1654, 0.5952], ["N", 0.166, 0.671, 0.5826], ["N", 0.3427, 0.0065, 0.5813], ["N", 0.1668, 0.168, 0.5793], ["N", 0.3351, 0.5004, 0.5803], ["N", 0.4993, 0.8327, 0.5819], ["N", 0.5054, 0.3385, 0.5826], ["N", 0.6695, 0.6703, 0.5819], ["N", 0.8379, 0.0019, 0.5811], ["N", 0.6676, 0.1651, 0.5821], ["N", 0.8314, 0.4978, 0.5831], ["N", 0.0009, 0.8315, 0.5857], ["N", 0.0003, 0.3346, 0.582], ["Ga", 0.1659, 0.667, 0.5411], ["Ga", 0.3352, 0.0005, 0.5404], ["Ga", 0.1663, 0.167, 0.5392], ["Ga", 0.3339, 0.4999, 0.5399], ["Ga", 0.4996, 0.8337, 0.5406], ["Ga", 0.5021, 0.3349, 0.5409], ["Ga", 0.6674, 0.6669, 0.5407], ["Ga", 0.8345, 0.001, 0.5402], ["Ga", 0.6661, 0.1665, 0.5411], ["Ga", 0.8326, 0.4994, 0.5417], ["Ga", 0.9998, 0.8321, 0.5421], ["Ga", 0.9998, 0.3336, 0.5407], ["N", 0.0, 0.5, 0.5268], ["N", 0.1667, 0.8333, 0.5268], ["N", 0.0, 0.0, 0.5268], ["N", 0.1667, 0.3333, 0.5268], ["N", 0.3333, 0.6667, 0.5268], ["N", 0.3333, 0.1667, 0.5268], ["N", 0.5, 0.5, 0.5268], ["N", 0.6667, 0.8333, 0.5268], ["N", 0.5, 0.0, 0.5268], ["N", 0.6667, 0.3333, 0.5268], ["N", 0.8333, 0.6667, 0.5268], ["N", 0.8333, 0.1667, 0.5268], ["Ga", 0.0, 0.5, 0.4853], ["Ga", 0.1667, 0.8333, 0.4853], ["Ga", 0.0, 0.0, 0.4853], ["Ga", 0.1667, 0.3333, 0.4853], ["Ga", 0.3333, 0.6667, 0.4853], ["Ga", 0.3333, 0.1667, 0.4853], ["Ga", 0.5, 0.5, 0.4853], ["Ga", 0.6667, 0.8333, 0.4853], ["Ga", 0.5, 0.0, 0.4853], ["Ga", 0.6667, 0.3333, 0.4853], ["Ga", 0.8333, 0.6667, 0.4853], ["Ga", 0.8333, 0.1667, 0.4853], ["N", 0.1667, 0.6667, 0.4717], ["N", 0.3333, 1.0, 0.4717], ["N", 0.1667, 0.1667, 0.4717], ["N", 0.3333, 0.5, 0.4717], ["N", 0.5, 0.8333, 0.4717], ["N", 0.5, 0.3333, 0.4717], ["N", 0.6667, 0.6667, 0.4717], ["N", 0.8333, 1.0, 0.4717], ["N", 0.6667, 0.1667, 0.4717], ["N", 0.8333, 0.5, 0.4717], ["N", 0.0, 0.8333, 0.4717], ["N", 1.0, 0.3333, 0.4717], ["Ga", 0.1667, 0.6667, 0.4302], ["Ga", 0.3333, 1.0, 0.4302], ["Ga", 0.1667, 0.1667, 0.4302], ["Ga", 0.3333, 0.5, 0.4302], ["Ga", 0.5, 0.8333, 0.4302], ["Ga", 0.5, 0.3333, 0.4302], ["Ga", 0.6667, 0.6667, 0.4302], ["Ga", 0.8333, 1.0, 0.4302], ["Ga", 0.6667, 0.1667, 0.4302], ["Ga", 0.8333, 0.5, 0.4302], ["Ga", 0.0, 0.8333, 0.4302], ["Ga", 1.0, 0.3333, 0.4302], ["N", 0.0, 0.5, 0.4166], ["N", 0.1667, 0.8333, 0.4166], ["N", 0.0, 0.0, 0.4166], ["N", 0.1667, 0.3333, 0.4166], ["N", 0.3333, 0.6667, 0.4166], ["N", 0.3333, 0.1667, 0.4166], ["N", 0.5, 0.5, 0.4166], ["N", 0.6667, 0.8333, 0.4166], ["N", 0.5, 0.0, 0.4166], ["N", 0.6667, 0.3333, 0.4166], ["N", 0.8333, 0.6667, 0.4166], ["N", 0.8333, 0.1667, 0.4166], ["Ga", 0.0, 0.5, 0.375], ["Ga", 0.1667, 0.8333, 0.375], ["Ga", 0.0, 0.0, 0.375], ["Ga", 0.1667, 0.3333, 0.375], ["Ga", 0.3333, 0.6667, 0.375], ["Ga", 0.3333, 0.1667, 0.375], ["Ga", 0.5, 0.5, 0.375], ["Ga", 0.6667, 0.8333, 0.375], ["Ga", 0.5, 0.0, 0.375], ["Ga", 0.6667, 0.3333, 0.375], ["Ga", 0.8333, 0.6667, 0.375], ["Ga", 0.8333, 0.1667, 0.375], ["N", 0.1667, 0.6667, 0.3615], ["N", 0.3333, 1.0, 0.3615], ["N", 0.1667, 0.1667, 0.3615], ["N", 0.3333, 0.5, 0.3615], ["N", 0.5, 0.8333, 0.3615], ["N", 0.5, 0.3333, 0.3615], ["N", 0.6667, 0.6667, 0.3615], ["N", 0.8333, 1.0, 0.3615], ["N", 0.6667, 0.1667, 0.3615], ["N", 0.8333, 0.5, 0.3615], ["N", 0.0, 0.8333, 0.3615], ["N", 1.0, 0.3333, 0.3615], ["H", 0.3333, 1.0, 0.3398], ["H", 0.1667, 0.1667, 0.3398], ["H", 0.3333, 0.5, 0.3398], ["H", 0.5, 0.8333, 0.3398], ["H", 0.6667, 0.6667, 0.3398], ["H", 0.6667, 0.1667, 0.3398], ["H", 0.8333, 0.5, 0.3398], ["H", 0.0, 0.8333, 0.3398], ["H", 1.0, 0.3333, 0.3398], ["Ga", 0.0005, 0.5044, 0.0021], ["Ga", 0.1687, 0.8352, 0.0003], ["Ga", 0.999, 0.0006, 0.0005], ["Ga", 0.1659, 0.3333, 0.9997], ["Ga", 0.3259, 0.6626, 0.9998], ["Ga", 0.3299, 0.1609, 0.9979], ["Ga", 0.4964, 0.4984, 1.0], ["Ga", 0.6656, 0.8314, 0.0045], ["Ga", 0.5003, 0.0014, 0.0009], ["Ga", 0.6658, 0.3304, 0.9998], ["Ga", 0.8253, 0.657, 0.9976], ["Ga", 0.8311, 0.1666, 0.0016], ["N", 0.1674, 0.6698, 0.0158], ["N", 0.3345, 0.0002, 0.0142], ["N", 0.1667, 0.1669, 0.0131], ["N", 0.3316, 0.5001, 0.0135], ["N", 0.497, 0.8302, 0.0124], ["N", 0.4969, 0.3299, 0.012], ["N", 0.6654, 0.6656, 0.0138], ["N", 0.8312, 0.9992, 0.0142], ["N", 0.6654, 0.1656, 0.0155], ["N", 0.8295, 0.497, 0.0138], ["N", 0.9943, 0.8289, 0.0115], ["N", 0.9995, 0.3341, 0.0131], ["Ga", 0.1671, 0.6676, 0.056], ["Ga", 0.3334, 0.0004, 0.0552], ["Ga", 0.1677, 0.1674, 0.0547], ["Ga", 0.3331, 0.5002, 0.0549], ["Ga", 0.4983, 0.8328, 0.0553], ["Ga", 0.4993, 0.3319, 0.0542], ["Ga", 0.6669, 0.6655, 0.0555], ["Ga", 0.8338, 0.0007, 0.0559], ["Ga", 0.6664, 0.167, 0.0559], ["Ga", 0.8324, 0.4995, 0.0551], ["Ga", 0.9989, 0.8318, 0.0542], ["Ga", 0.0005, 0.3339, 0.0551], ["N", 0.0, 0.5, 0.0687], ["N", 0.1667, 0.8333, 0.0687], ["N", 0.0, 0.0, 0.0687], ["N", 0.1667, 0.3333, 0.0687], ["N", 0.3333, 0.6667, 0.0687], ["N", 0.3333, 0.1667, 0.0687], ["N", 0.5, 0.5, 0.0687], ["N", 0.6667, 0.8333, 0.0687], ["N", 0.5, 0.0, 0.0687], ["N", 0.6667, 0.3333, 0.0687], ["N", 0.8333, 0.6667, 0.0687], ["N", 0.8333, 0.1667, 0.0687], ["Ga", 0.0, 0.5, 0.1103], ["Ga", 0.1667, 0.8333, 0.1103], ["Ga", 0.0, 0.0, 0.1103], ["Ga", 0.1667, 0.3333, 0.1103], ["Ga", 0.3333, 0.6667, 0.1103], ["Ga", 0.3333, 0.1667, 0.1103], ["Ga", 0.5, 0.5, 0.1103], ["Ga", 0.6667, 0.8333, 0.1103], ["Ga", 0.5, 0.0, 0.1103], ["Ga", 0.6667, 0.3333, 0.1103], ["Ga", 0.8333, 0.6667, 0.1103], ["Ga", 0.8333, 0.1667, 0.1103], ["N", 0.1667, 0.6667, 0.1238], ["N", 0.3333, 1.0, 0.1238], ["N", 0.1667, 0.1667, 0.1238], ["N", 0.3333, 0.5, 0.1238], ["N", 0.5, 0.8333, 0.1238], ["N", 0.5, 0.3333, 0.1238], ["N", 0.6667, 0.6667, 0.1238], ["N", 0.8333, 1.0, 0.1238], ["N", 0.6667, 0.1667, 0.1238], ["N", 0.8333, 0.5, 0.1238], ["N", 0.0, 0.8333, 0.1238], ["N", 1.0, 0.3333, 0.1238], ["Ga", 0.1667, 0.6667, 0.1654], ["Ga", 0.3333, 1.0, 0.1654], ["Ga", 0.1667, 0.1667, 0.1654], ["Ga", 0.3333, 0.5, 0.1654], ["Ga", 0.5, 0.8333, 0.1654], ["Ga", 0.5, 0.3333, 0.1654], ["Ga", 0.6667, 0.6667, 0.1654], ["Ga", 0.8333, 1.0, 0.1654], ["Ga", 0.6667, 0.1667, 0.1654], ["Ga", 0.8333, 0.5, 0.1654], ["Ga", 0.0, 0.8333, 0.1654], ["Ga", 1.0, 0.3333, 0.1654], ["N", 0.0, 0.5, 0.179], ["N", 0.1667, 0.8333, 0.179], ["N", 0.0, 0.0, 0.179], ["N", 0.1667, 0.3333, 0.179], ["N", 0.3333, 0.6667, 0.179], ["N", 0.3333, 0.1667, 0.179], ["N", 0.5, 0.5, 0.179], ["N", 0.6667, 0.8333, 0.179], ["N", 0.5, 0.0, 0.179], ["N", 0.6667, 0.3333, 0.179], ["N", 0.8333, 0.6667, 0.179], ["N", 0.8333, 0.1667, 0.179], ["Ga", 0.0, 0.5, 0.2205], ["Ga", 0.1667, 0.8333, 0.2205], ["Ga", 0.0, 0.0, 0.2205], ["Ga", 0.1667, 0.3333, 0.2205], ["Ga", 0.3333, 0.6667, 0.2205], ["Ga", 0.3333, 0.1667, 0.2205], ["Ga", 0.5, 0.5, 0.2205], ["Ga", 0.6667, 0.8333, 0.2205], ["Ga", 0.5, 0.0, 0.2205], ["Ga", 0.6667, 0.3333, 0.2205], ["Ga", 0.8333, 0.6667, 0.2205], ["Ga", 0.8333, 0.1667, 0.2205], ["N", 0.1667, 0.6667, 0.2341], ["N", 0.3333, 1.0, 0.2341], ["N", 0.1667, 0.1667, 0.2341], ["N", 0.3333, 0.5, 0.2341], ["N", 0.5, 0.8333, 0.2341], ["N", 0.5, 0.3333, 0.2341], ["N", 0.6667, 0.6667, 0.2341], ["N", 0.8333, 1.0, 0.2341], ["N", 0.6667, 0.1667, 0.2341], ["N", 0.8333, 0.5, 0.2341], ["N", 0.0, 0.8333, 0.2341], ["N", 1.0, 0.3333, 0.2341], ["H", 0.3333, 1.0, 0.2557], ["H", 0.1667, 0.1667, 0.2557], ["H", 0.3333, 0.5, 0.2557], ["H", 0.5, 0.8333, 0.2557], ["H", 0.6667, 0.6667, 0.2557], ["H", 0.6667, 0.1667, 0.2557], ["H", 0.8333, 0.5, 0.2557], ["H", 0.0, 0.8333, 0.2557], ["H", 1.0, 0.3333, 0.2557], ["N", 0.1348, 0.7286, 0.8222], ["O", 0.1972, 0.178, 0.6751], ["P", 0.6802, 0.999, 0.6467], ["O", 0.5381, 0.0246, 0.9621], ["P", 0.1195, 0.8336, 0.841], ["P", 0.0496, 0.5125, 0.9006], ["O", 0.1386, 0.6612, 0.9195], ["O", 0.3618, 0.4315, 0.7666], ["N", 0.1128, 0.796, 0.728], ["O", 0.0074, 0.2035, 0.7907], ["Si", 0.0009, 0.538, 0.6687], ["Si", 0.4002, 0.0699, 0.8818], ["N", 0.7185, 0.8488, 0.7257], ["P", 0.6708, 0.1581, 0.9517], ["Si", 0.375, 0.9612, 0.6563], ["O", 0.9082, 0.4837, 0.8954], ["Si", 0.8404, 0.3931, 0.7711], ["O", 0.2976, 0.113, 0.9605], ["O", 0.0337, 0.2626, 0.8475], ["P", 0.6336, 0.5757, 0.9426], ["N", 0.7181, 0.4141, 0.7855], ["Si", 0.6308, 0.559, 0.6562], ["Si", 0.3299, 0.5001, 0.6438], ["N", 0.2292, 0.9992, 0.8287], ["Si", 0.6593, 0.055, 0.892], ["Si", 0.3808, 0.4563, 0.7332], ["N", 0.8427, 0.1723, 0.7181], ["N", 0.8113, 0.153, 0.6368], ["O", 0.7563, 0.5876, 0.9616], ["P", 0.663, 0.8536, 0.759], ["P", 0.1825, 0.1875, 0.6432], ["O", 0.325, 0.9928, 0.9116], ["O", 0.0928, 0.3447, 0.7006], ["N", 0.0952, 0.1913, 0.9193], ["O", 0.7978, 0.994, 0.7716], ["O", 0.4375, 0.6626, 0.8857], ["O", 0.3108, 0.3136, 0.7163], ["Si", 0.1417, 0.616, 0.798], ["P", 0.3024, 0.5347, 0.8829], ["O", 0.296, 0.4297, 0.8602], ["O", 0.0183, 0.6926, 0.6731], ["O", 0.7646, 0.6096, 0.6358], ["P", 0.56, 0.4074, 0.8865], ["N", 0.9726, 0.4644, 0.6359], ["Si", 0.8533, 0.8201, 0.8536], ["O", 0.9728, 0.0268, 0.9633], ["O", 0.3053, 0.8644, 0.6843], ["O", 0.4175, 0.9818, 0.7956], ["N", 0.8703, 0.3772, 0.6819], ["O", 0.8205, 0.3818, 0.7352], ["N", 0.7502, 0.7248, 0.8276], ["N", 0.5997, 0.4676, 0.9172], ["O", 0.9028, 0.9857, 0.8524], ["O", 0.4262, 0.1201, 0.668], ["O", 0.5362, 0.5755, 0.7245], ["Si", 0.8879, 0.1209, 0.8479], ["Si", 0.1531, 0.1565, 0.7092], ["P", 0.2141, 0.9421, 0.74], ["O", 0.7471, 0.7674, 0.8829], ["O", 0.6678, 0.2889, 0.9615], ["O", 0.7939, 0.6531, 0.7241], ["Si", 0.8166, 0.0083, 0.7047], ["O", 0.7874, 0.0905, 0.8198], ["P", 0.723, 0.8306, 0.9095], ["N", 0.1892, 0.5175, 0.8163], ["O", 0.3222, 0.513, 0.6787], ["N", 0.2737, 0.9808, 0.8552], ["O", 0.8024, 0.1586, 0.9628], ["N", 0.6696, 0.2963, 0.6386], ["O", 0.6382, 0.9067, 0.9045], ["P", 0.5975, 0.3515, 0.8071], ["O", 0.2497, 0.3072, 0.8148], ["O", 0.078, 0.1877, 0.7382], ["Si", 0.1795, 0.3814, 0.8331], ["O", 0.5826, 0.4148, 0.6756], ["O", 0.1801, 0.361, 0.9615], ["N", 0.491, 0.528, 0.6358], ["O", 0.043, 0.0637, 0.633], ["N", 0.5247, 0.9757, 0.6398], ["P", 0.0122, 0.2823, 0.7338], ["O", 0.4618, 0.2367, 0.8887], ["Si", 0.3288, 0.0613, 0.7956], ["N", 0.1601, 0.535, 0.878], ["Si", 0.3964, 0.8752, 0.7687], ["O", 0.2598, 0.7235, 0.7752], ["N", 0.1406, 0.5902, 0.6926], ["O", 0.2164, 0.0598, 0.7221], ["Si", 0.5719, 0.2655, 0.6686], ["N", 0.4296, 0.238, 0.793], ["O", 0.3656, 0.9629, 0.7429], ["P", 0.2112, 0.5021, 0.6997], ["O", 0.5003, 0.5127, 0.9617], ["N", 0.6438, 0.7173, 0.7756], ["O", 0.2838, 0.4462, 0.9134], ["O", 0.2515, 0.8946, 0.6332], ["O", 0.0211, 0.5682, 0.9654], ["N", 0.1918, 0.835, 0.9601], ["Si", 0.827, 0.3117, 0.6468], ["N", 0.5467, 0.4826, 0.8079], ["P", 0.855, 0.1338, 0.7895], ["Si", 0.3821, 0.3643, 0.7945], ["O", 0.9968, 0.5139, 0.7797], ["O", 0.5217, 0.0323, 0.8763], ["O", 0.2821, 0.6602, 0.9616], ["O", 0.6762, 0.1562, 0.9194], ["O", 0.307, 0.1815, 0.6303], ["O", 0.2879, 0.5384, 0.7283], ["O", 0.8711, 0.9665, 0.9154], ["O", 0.3005, 0.6189, 0.6318], ["O", 0.6031, 0.2955, 0.8354], ["P", 0.7884, 0.2857, 0.7091], ["N", 0.993, 0.805, 0.8591], ["O", 0.702, 0.9819, 0.6791], ["O", 0.7977, 0.1323, 0.8739], ["O", 0.7976, 0.2249, 0.7771], ["N", 0.6702, 0.7336, 0.936], ["O", 0.6955, 0.8834, 0.6321], ["P", 0.1592, 0.6797, 0.9516], ["O", 0.0846, 0.9556, 0.9262], ["O", 0.1972, 0.9843, 0.7723], ["N", 0.1945, 0.3358, 0.6343], ["O", 0.9715, 0.0367, 0.6988], ["O", 0.6679, 0.6834, 0.681], ["N", 0.5368, 0.8734, 0.7598], ["P", 0.1493, 0.3437, 0.9297], ["Si", 0.2354, 0.9803, 0.9394], ["P", 0.6533, 0.649, 0.8033], ["O", 0.6356, 0.2174, 0.6986], ["P", 0.0123, 0.0424, 0.9318], ["O", 0.0423, 0.3965, 0.9242], ["Si", 0.15, 0.7547, 0.6966], ["P", 0.6883, 0.6847, 0.7141]]}, "definitions": "The barrier for holes is the channel's valence edge less the insulator's, and that for electrons is the insulator's conduction edge less the channel's. By our own rule, the glass's valence edge passes over one filled level for every 20 anions, which in oxides usually puts it 0.2 to 0.7 eV under the highest, and with nitrogen can put it further. Its conduction edge passes over up to as many empty levels that are spread over fewer than ten atoms.", "notes_on_the_results": {"why_null": "Most of this design's stacks have no gap, so charge can cross their interfaces and pin the line-up. The mean barriers are left null, as are those of each stack with no gap."}, "run_times": ["r²SCAN and HSE06 on the channel's crystal (4 atoms): 11 s on 16 vCPUs (Intel Xeon).", "melt, quench and vibrations of the glass with PET-MAD, 6 runs (118 atoms): 1,378 to 2,872 s each on 4 vCPUs (AMD EPYC, Intel Xeon).", "r²SCAN relaxation of the glass in the DFT code, 5 runs (118 atoms): 249 to 3,296 s each on 16 vCPUs (Intel Xeon).", "levels of the glass in the DFT code, once with HSE06 and twice with dielectric-dependent PBE0, 5 runs (118 atoms): 300 to 547 s each on 16 vCPUs (Intel Xeon).", "r²SCAN relaxation of the glass in the DFT code, with no result: 556 s on 16 vCPUs (Intel Xeon).", "melt and quench of the insulator on the channel with PET-MAD, 10 runs (300 atoms): 819 to 1,888 s each on 16 vCPUs (AMD EPYC, Intel Xeon).", "r²SCAN relaxation of the stack in the DFT code, 10 runs (390 atoms): 415 to 1,320 s each on 16 vCPUs (Intel Xeon)."]}